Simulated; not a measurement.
{"formula": "CuFeP2O7", "space_group": "P1", "property": "lattice thermal conductivity", "of": {"temperature_K": 300}, "method": {"name": "the phonons' Boltzmann equation with three-phonon, four-phonon and isotope scattering but none by spins, and wave-like tunnelling between branches, on forces from r²SCAN+U", "program": "The DFT code, phono3py 4.13 and FourPhonon 1.3, with our own scripts for the force constants", "known_error": "In our tests near 300 K, some in PBEsol, crystals that were too anharmonic for this method or had imaginary modes came out at 0.3 to 4 times the measured value."}, "notes": ["The crystal is taken as perfectly ordered, and any mixing of its elements on one kind of site, as in a solid solution, would usually lower the conductivity, and greatly if their masses differ widely.", "The forces are those of the antiferromagnetic state that was calculated, at 0 K. Heat that the spins carry is left out, and so is their scattering of phonons. That scattering would lower the lattice's part, above all where the spins are disordered. In our test at 300 K, MnF₂, MnO and MnTe, and NiO and Fe₂O₃ with a U, came out at 0.7 to 1.4 times their measured conductivities, but Cr₂O₃ at 3.4 times.", "An element's sites are numbered in the order in which the structure lists them.", "Wavevectors q are in the reciprocal axes of the conventional cell.", "The remaining notes are on the crystal's structure and ground state.", "r²SCAN binds monovalent Cu in oxides too weakly against divalent Cu and the metal, by about 0.1 eV for each Cu atom in our test against measurement. So it makes Cu₂O unstable against CuO and Cu, though the real one is stable.", "r²SCAN+U can choose the wrong magnetic order, or give one to a crystal that really has none.", "With a U, an order of the d orbitals can distort a crystal far more than it really does."], "caution": "Some of these results are doubtful; see the notes after them.", "structure": {"cell": {"a": 4.526, "b": 5.246, "c": 5.406, "alpha": 102.56, "beta": 99.16, "gamma": 100.17}, "sites": [["Cu", "1a", 0, 0, 0], ["Fe", "1a", 0.0027, 0.6259, 0.3877], ["P", "1a", 0.4217, 0.5039, 0.9059], ["P", "1a", 0.6048, 0.0837, 0.4915], ["O", "1a", 0.2282, 0.3736, 0.0716], ["O", "1a", 0.2493, 0.6463, 0.7397], ["O", "1a", 0.2993, 0.9255, 0.317], ["O", "1a", 0.5215, 0.2576, 0.7369], ["O", "1a", 0.7271, 0.6868, 0.0622], ["O", "1a", 0.7797, 0.2564, 0.3498], ["O", "1a", 0.8006, 0.9114, 0.6102]], "relaxed_in": "r²SCAN+U (U = 2.5 eV on Fe)", "starting_structure": "a calculated one from the Open Quantum Materials Database"}, "values": {"conductivity_W_per_m_K": null}, "ground_state": {"method": "r²SCAN+U", "program": "dft", "energy_above_hull_meV_per_atom": 20, "magnetic_order": "antiferromagnetic"}, "notes_on_the_results": {"notes": ["The conductivity isn't settled, since the calculation gives its phonons a mean width of 12.5% of their frequencies, which is too wide for the method, whose limit is 8%. That width may be the method's error, since the crystal has stiff bonds, with phonons up to 1145 cm⁻¹, and where such bonds swing, as in a molecular ion, this method can overstate four-phonon scattering. Without four-phonon scattering, whose calculated rates are unsure once they are so high, the mean width would be 6.4%. The fitted force constants give no imaginary phonon.", "The solution itself came to 1.23 W/(m K), as a mean over directions. That and the figures below may be far off, and count as no values. In our tests, crystals that were too anharmonic mostly came out at 0.4 to 0.9 times their measured conductivities, but CuI at 4 times. The force constants were fitted to the forces in 142 randomly displaced supercells, without the long-range forces of Born charges, for which the crystal's gap in r²SCAN+U is too narrow.", "By direction, the solution came to 1.18 W/(m K) along a, 1.34 along b and 1.15 along c, and its principal values are 1.01, 1.16 and 1.53. The lowest lies 49° from the normal to a and b.", "The heat capacity is 2.54 MJ/(m³ K). In displacements as large as classical thermal motion's, the cubic forces are 14% of the harmonic ones. The strongest bonds set that figure, which says little of a loosely held atom. Over all the modes, most of which carry little heat, the phonons' widths are on average 12.5% of their frequencies, and would be 6.4% without four-phonon scattering. Four-phonon collisions make 29% of the scattering of those that carry the heat.", "Half of the heat is carried by phonons below 167 cm⁻¹, and nine tenths below 350, in a spectrum that reaches 1145 and whose widest gap runs from 722 to 924. Half is carried by free paths of over 0.81 nm, in modes that hold 8.6% of the heat capacity. Half is carried by phonons that are faster than 2.2 km/s, and half by those that live longer than 0.41 ps. These medians follow whichever modes still carry the heat, so more scattering can raise them.", "By frequency, in steps of 100 cm⁻¹ from zero, the shares of the heat are 34, 26, 18, 14, 2 and 4%, with 1% above 600. By branch, counted from the lowest at each wavevector, the first 6 carry 5, 18, 10, 5, 4 and 3%, and the other 27 together 55%.", "These are the 8 modes with the largest shares of the heat on this mesh of 891 wavevectors, each with its number of equivalent wavevectors, its frequency, speed and lifetime, and their joint share: branch 2 at q = (0, 0, 1/9), ×2, 29 cm⁻¹, 3.8 km/s, 5.2 ps, 1.7%; branch 3 at q = (0, 1/9, 0), ×2, 54 cm⁻¹, 6.7 km/s, 1.6 ps, 1.7%; branch 2 at q = (1/11, −1/9, 1/9), ×2, 38 cm⁻¹, 3.4 km/s, 5.9 ps, 1.4%; branch 2 at q = (1/11, 0, 0), ×2, 29 cm⁻¹, 4.0 km/s, 3.0 ps, 1.0%; branch 2 at q = (0, 1/9, 0), ×2, 30 cm⁻¹, 4.2 km/s, 2.4 ps, 1.0%; branch 2 at q = (0, 1/9, −1/9), ×2, 35 cm⁻¹, 3.6 km/s, 2.6 ps, 0.8%; branch 1 at q = (0, 1/9, 0), ×2, 26 cm⁻¹, 3.7 km/s, 2.1 ps, 0.7%; branch 2 at q = (1/11, 0, −1/9), ×2, 33 cm⁻¹, 4.1 km/s, 1.8 ps, 0.7%. The modes nearest Γ also stand for the longer waves that the mesh misses, so their shares, and those of the lowest frequencies, depend on the mesh. The four-phonon rates are sampled at random, so the lifetime and share of a mode that is scattered mostly that way can be far off.", "It would be 36% higher without four-phonon scattering, the same with one isotope of each element, and the same by relaxation times, which treat every collision as resisting the flow. Tunnelling between modes gives 51% of it, or 0.63 W/(m K), which is left out of the shares of the heat above. Our own correction for the longest sound waves, which phono3py's mesh samples poorly, gives 3% of the conductivity. In grains of 100 nm, whose walls scatter every phonon, it is 1.22 W/(m K), or 99% as much. That includes 0.63 W/(m K) of tunnelling, which was calculated again with the walls' scattering added to the modes' widths. Of the heat in those grains, tunnelling aside, half is carried below 170 cm⁻¹ and nine tenths below 352, and the lowest three branches carry 31%. With tunnelling, the conductivity within such a grain is 1.17 W/(m K) along a, 1.33 along b and 1.13 along c. Tunnelling isn't calculated again for the mean values without four-phonon scattering and with one isotope of each element, but is held at 0.63 W/(m K).", "By the fitted force constants, the lowest optical mode at Γ is 74 cm⁻¹, with 70% of its kinetic energy on Cu and 21% on O; and the lowest mode of the waves that double the cell, at q = (1/2, 1/2, 0), is 27 cm⁻¹, with 72% of its kinetic energy on O (32% on O4 and 25% on O2), 14% on Fe and 14% on P. Under 40 cm⁻¹ the fit can be off by tens of cm⁻¹, and can hide a weak instability. A mode can be low because its atoms are heavy, so these shares needn't show which atom is held most loosely.", "At 300 K its phonons are strongly damped. Heat then also shifts their frequencies, which is left out, and can change the value by a third or more. The widths and the four-phonon share may be too high, and the conductivity too low, since the crystal has stiff bonds, with phonons up to 1145 cm⁻¹, and where such bonds swing, as in a molecular ion, this method can overstate four-phonon scattering.", "In its harmonic spectrum, by frozen waves, a mode at Γ or on the zone's boundary is too soft, beside the calculation's noise, to be sure of its frequency or that it's real.", "The remaining notes are on the crystal's structure and ground state.", "The crystal's relaxation began in space group C2 with 11 atoms in the primitive cell, and didn't keep that symmetry.", "The crystal has moments on Cu, which has no U, and in our tests on such compounds so narrow a gap in r²SCAN+U was typically a seventh of HSE06's."]}, "run_times": {"this_property": ["Drawing of randomly displaced supercells: 4 s on 4 vCPUs (AMD EPYC).", "r²SCAN+U single point, 146 runs (spin-polarised): from 1.8 min (66 atoms, 20 k-points) to 17 min (110 atoms, 3×3×3 k-mesh) on 16 vCPUs, summing to 12 h.", "phono3py and FourPhonon, phonon Boltzmann transport with three-phonon scattering and randomly sampled four-phonon processes, after a fit of force constants to given forces (11 atoms, 891 three-phonon q-points): 20 min on 16 vCPUs (AMD EPYC).", "Together these used 195 vCPU-hours."]}}